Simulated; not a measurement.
{"formula": "Sr6Bi3O2", "space_group": "I4/mmm", "property": "optical response and colour of a metal", "method": {"name": "r²SCAN+rVV10", "program": "dft", "known_error": "In our tests on 21 metals, its reflectance near 633 nm missed the measured one by 4 percentage points in the median, but by 19 to 28 in copper, TiN and AuAl₂, and in an earlier test by 38 in VN."}, "notes": ["The spectrum is that of independent particles, without local fields or spin–orbit coupling. The free electrons' damping isn't calculated, but taken as 0.1 eV. The transitions between bands are smeared by 0.1 eV, and their lifetimes, which would smooth peaks and dips, are left out.", "A reflectance is a flat surface's at normal incidence, and the colour is that of its mirror reflection in daylight. They and ε are means over polarisations. The film is free-standing and has that mean ε, and the sunlight is AM1.5G. The sphere is far smaller than the wavelength, and a value for a range is a mean over photon energy.", "The lowest plasmon is taken as the first energy at which ε₁ rises through zero with an ε₂ under 2, or under 5 if that zero is sharp. The strongest peak of energy loss can lie far higher."], "values": {"unscreened_plasma_energy_of_free_electrons_eV": 1.95, "least_unscreened_plasma_energy_over_polarisations_eV": 1.19, "polarisation_of_plasmon_and_onset": "across c", "lowest_plasmon_eV": 1.22, "interband_onset_eV": null, "width_of_clear_window_above_plasmon_eV": 0.96, "reflectance_percent": {"450 nm": 25, "550 nm": 23, "633 nm": 18, "650 nm": 17}, "permittivity_at_633_nm": {"ε1": 6.1, "ε2": 0.24}, "interband_ε2": {"0.5 eV": 19, "0.75 eV": 7.5, "1 eV": 2.1, "1.25 eV": 0.67, "1.5 eV": 0.36, "2 eV": 0.25, "3 eV": 3.8, "5 eV": 7.5}, "colour_CIELAB": {"L*": 54, "a*": -4, "b*": -5, "C*": 6}, "sunlight_absorbed_by_an_opaque_piece_percent": 74, "daylight_through_a_10_nm_film_percent": 77, "width_of_hyperbolic_range_eV": 0.0, "absorption_of_a_small_sphere_in_water_um2_per_um3": {"400 to 700 nm": 4.0, "700 to 1350 nm": 10}, "mean_interband_ε2_from_800_to_2500_nm": 4.5}, "structure": {"cell": {"a": 5.002, "c": 26.972}, "sites": [["Sr", "4e", 0, 0, 0.3065], ["Sr", "8g", 0, 0.5, 0.0858], ["Bi", "2a", 0, 0, 0], ["Bi", "4e", 0, 0, 0.1779], ["O", "4e", 0, 0, 0.3964]], "relaxed_in": "r²SCAN+rVV10", "starting_structure": "a calculated one from the Alexandria database"}, "ground_state": {"method": "r²SCAN+rVV10", "program": "dft", "energy_above_hull_meV_per_atom": 71, "magnetic_order": "none"}, "notes_on_the_results": {"notes": ["The free electrons' plasma energy is 1.95 eV (2.2 across c and 1.2 along c). The plasmon is given for light polarised across c, where the crystal conducts best. With the transitions between bands, the lowest plasmon lies at 1.22 eV, where that polarisation's ε₁ rises through zero and ε₂, with the free electrons' part, is 1.1. By axis, the lowest plasmons are: 1.22 eV across c and 1.10 eV (a zero at 0.29 eV is too damped) along c.", "Up to 8 eV, the mean ε₂ of the transitions between bands has a local peak of 8.9 at 3.5 eV. For light polarised across c, the ε₂ of the transitions between bands is already over 1 at 0.3 eV, the lowest energy that is looked at, so no onset is given. But it falls under 1 higher up. Counting only energies below 5 eV, it stays there longest from 1.19 eV, and that stretch ends at 2.18 eV. It stays under 1 from the plasmon up to 2.18 eV, which is a clear window of 0.96 eV.", "At 633 nm, depending on the polarisation, it reflects 16% across c and 21% along c, a contrast of 5 points.", "Between 0.5 and 5 eV, a small sphere of it in water absorbs with its most prominent peak at 1.01 eV, where its cross-section for each volume is 41 μm² per μm³ and ε is −3.1 + 2.1i for the polarisation that absorbs most. By 5 eV that cross-section has risen further, to 60. The sphere's plasmon needs ε₁ near −3.5 and a small ε₂.", "From 4.73 eV to 5.23 eV, ε₁ is negative for one polarisation and positive for another, and that is the widest of several such stretches. But to count as hyperbolic it has to be larger in size than ε₂ in both, and no such range is 0.05 eV wide. Within that stretch it comes nearest at 5.00 eV, where ε is −1.0 + 8.4i across c and 0.49 + 5.7i along c.", "The remaining notes are on the crystal's structure and ground state.", "Spin–orbit coupling takes the ground state's density of states at the Fermi level from 0.47 to 0.33 per eV per atom."]}, "run_times": {"this_property": ["r²SCAN+rVV10 single point with independent-particle optics (11 atoms, 243 k-points, 121 empty bands): 23 min on 4 vCPUs (AMD EPYC)."]}}